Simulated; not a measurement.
{"formula": "CaEu2Cu2O6", "space_group": "C2/c", "property": "electric field gradients and quadrupole couplings", "method": {"name": "r²SCAN+U (U = 3 eV on Cu)", "program": "dft", "known_error": "In our tests on 74 crystals, none a known magnet or with a U, 83 quadrupole couplings lay typically 10% from the measured ones, but small ones can be far off, and in four salts with nearly degenerate d orbitals Fe's Mössbauer splittings were mostly 1.6 to 3 times too large."}, "notes": ["The gradients are for atoms at rest. Vzz is the tensor's principal value of largest size. A coupling is the size of eQVzz/h, for the isotope's tabulated quadrupole moment Q (Stone, IAEA, INDC(NDS)-0833, 2021). A site's number counts its element's sites in the structure's order.", "Spin–orbit coupling is left out, which can move the gradients at and beside Eu. In our tests it moved some heavy elements' by next to nothing, and Bi's in Bi₂Se₃ by over half.", "The gradients are those of the magnetic state, whose order, uneven filling of the orbitals or slight distortion can give a site a gradient or an asymmetry that the structure's symmetry forbids. Where it makes a site's atoms differ, the largest is given. An NQR line leaves out the hyperfine field of that order, which would split it.", "The remaining notes are on the crystal's structure and ground state.", "r²SCAN can make the volume of a compound of divalent Eu 5% too small. It also binds trivalent Eu too weakly, by about 0.6 eV for each Eu atom beyond its usual error, in our test against measurement.", "r²SCAN+U can choose the wrong magnetic order, or give one to a crystal that really has none."], "caution": "Some of these results are doubtful; see the notes after them.", "structure": {"cell": {"a": 15.362, "b": 6.139, "c": 6.094, "beta": 106.79}, "sites": [["Ca", "4e", 0, 0.0417, 0.25], ["Eu", "8f", 0.1958, 0.1869, 0.7196], ["Cu", "8f", 0.0818, 0.4091, 0.9963], ["O", "8f", 0.0417, 0.3014, 0.5391], ["O", "8f", 0.1251, 0.1139, 0.0317], ["O", "8f", 0.2031, 0.4861, 0.4803]], "relaxed_in": "r²SCAN+U (U = 3 eV on Cu)", "starting_structure": "a measured one from the Crystallography Open Database"}, "values": {"sites": {"Ca": {"Vzz_1e21_V_per_m2": 4.3, "asymmetry": 0.63, "isotope": "43Ca", "quadrupole_coupling_size_MHz": 4.24, "highest_NQR_line_MHz": 0.871}, "Eu": {"Vzz_1e21_V_per_m2": null}, "Cu": {"Vzz_1e21_V_per_m2": -9.36, "asymmetry": 0.26, "Vzz_axis": "at 82° to its shortest bond (to O)", "isotope": "63Cu", "quadrupole_coupling_size_MHz": 49.8, "highest_NQR_line_MHz": 25.2}, "O1": {"Vzz_1e21_V_per_m2": -5.4, "asymmetry": 0.13, "isotope": "17O", "quadrupole_coupling_size_MHz": 3.34, "highest_NQR_line_MHz": 0.998}, "O2": {"Vzz_1e21_V_per_m2": 5.31, "asymmetry": 0.54, "isotope": "17O", "quadrupole_coupling_size_MHz": 3.29, "highest_NQR_line_MHz": 0.938}, "O3": {"Vzz_1e21_V_per_m2": 5.26, "asymmetry": 0.35, "isotope": "17O", "quadrupole_coupling_size_MHz": 3.26, "highest_NQR_line_MHz": 0.955}}}, "ground_state": {"method": "r²SCAN+U", "program": "dft", "energy_above_hull_meV_per_atom": 36, "magnetic_order": "ferromagnetic", "kind_of_order_is_decided_in_this_method": false}, "notes_on_the_results": {"notes": ["In 10²¹ V/m², Vzz comes out as −12.6 (asymmetry 0.64) at Eu. That isn't given as a value, since the f shell isn't half full, and this calculation can't be relied on for which of its orbitals are filled.", "By Löwdin's projections, Cu's d orbitals hold 9.30 electrons, and dxy + dx²−y² − (dxz + dyz)/2 − dz² is −0.60, with z along the axis of Vzz. These counts move charge from anions to cations, so they compare only between sites with like neighbours, and to about 0.03 electron. A positive imbalance makes Vzz more positive, but uneven p orbitals, which aren't counted, often outweigh it.", "At Ca, O1, O2 and O3, a coarser mesh of k-points may change the gradient by up to a quarter, or by 0.04 × 10²¹ V/m² where it is small.", "The remaining notes are on the crystal's structure and ground state.", "Its Eu has a moment of about 6 μB, which marks it as trivalent, or nearly so. The real trivalent ion has no moment in its ground state, since its orbital moment, which is left out here, cancels its spin. r²SCAN+U also puts its one empty majority-spin 4f level at or just above the Fermi level, which closes any real gap or makes it far too narrow.", "The magnetic order is undecided, since the lowest states are too close to rank with confidence.", "The electrons with a U may settle in several states, and this is the lowest that a search found in this cell.", "r²SCAN puts europium's filled 4f states too high, which often closes a gap, and then makes its magnetic order unreliable. In that functional the crystal's electrons nearly fill whole bands, so the real one may well be a semiconductor."]}, "run_times": {"this_property": ["r²SCAN+U single point with electric field gradients, 2 runs (22 atoms, spin-polarised): 4.2 min (336 k-points) and 6.9 min (675 k-points) on 16 vCPUs (AMD EPYC).", "r²SCAN+U single point (22 atoms, 384 k-points, spin-polarised): 5.8 min on 16 vCPUs (AMD EPYC).", "Together these used 4.5 vCPU-hours."]}}